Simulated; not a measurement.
{"formula": "CaAu3Bi", "space_group": "Cmcm", "property": "plasma frequency and Fermi velocity", "method": {"name": "r²SCAN", "program": "The DFT code and BoltzTraP2 26.3.1", "known_error": "In our tests on 28 metals, its plasma frequencies missed the measured ones by 13% in the median and were mostly too high, most of all in the magnets Fe and FeSn, at 1.7 and 2.6 times the measured."}, "notes": ["BoltzTraP2 interpolated the bands from 1152 irreducible k-points. The sums over the Fermi surface are at 300 K, without spin–orbit coupling. The plasma frequency is Drude's, unscreened. All electrons are taken to have one mean free path λ, which isn't calculated. Correlations that make electrons heavier are left out."], "values": {"plasma_frequency_eV": 4.63, "rms_fermi_velocity_1e5_m_per_s": 6.55, "resistivity_times_mean_free_path_1e-16_ohm_m2": 16.3, "lowest_plasma_frequency_eV": 4.05, "highest_plasma_frequency_eV": 5.3, "resistivity_times_mean_free_path_along_best_axis_1e-16_ohm_m2": 12.2, "resistivity_times_mean_free_path_along_worst_axis_1e-16_ohm_m2": 20.4}, "structure": {"cell": {"a": 3.706, "b": 28.177, "c": 4.489}, "sites": [["Ca", "4c", 0, 0.0741, 0.25], ["Au", "4c", 0, 0.3787, 0.25], ["Au", "4c", 0, 0.4735, 0.25], ["Au", "4c", 0, 0.6818, 0.25], ["Bi", "4c", 0, 0.7925, 0.25]], "relaxed_in": "r²SCAN", "starting_structure": "a calculated one from the Alexandria database"}, "ground_state": {"method": "r²SCAN", "program": "dft", "energy_above_hull_meV_per_atom": 81, "magnetic_order": "none"}, "notes_on_the_results": {"notes": ["The plasma frequency is 5.30 eV along c, 4.46 along a and 4.05 along b, with a root mean square of 4.63. On their own k-mesh, these sums have 0.45 states per eV and atom at the Fermi level.", "The resistivity times λ is 12.2 × 10⁻¹⁶ Ω m² along c, 18.8 along a and 20.4 along b, with a harmonic mean of 16.3."]}, "run_times": {"this_property": ["r²SCAN single point with band energies, 8 runs (10 atoms, 336 k-points): from 10 s (bands at 96 k-points) to 59 s (bands at 320 k-points) on 16 vCPUs, summing to 4.2 min.", "BoltzTraP2, band interpolation and Boltzmann transport, 4 runs (10 atoms, 7 bands): from 8 s (96 irreducible k-points) to 13 s (1,152 irreducible k-points) on 4 vCPUs (Intel Xeon), summing to 40 s.", "Together these used 70 vCPU-minutes."]}}